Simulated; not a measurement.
{"formula": "Ru3AlGe2", "space_group": "P4/mmm", "property": "plasma frequency and Fermi velocity", "method": {"name": "r²SCAN", "program": "The DFT code and BoltzTraP2 26.3.1", "known_error": "In our tests on 28 metals, its plasma frequencies missed the measured ones by 13% in the median and were mostly too high, most of all in the magnets Fe and FeSn, at 1.7 and 2.6 times the measured."}, "notes": ["BoltzTraP2 interpolated the bands from 11264 irreducible k-points. The sums over the Fermi surface are at 300 K, without spin–orbit coupling. The plasma frequency is Drude's, unscreened. All electrons are taken to have one mean free path λ, which isn't calculated. Correlations that make electrons heavier are left out."], "structure": {"cell": {"a": 2.998, "c": 8.975}, "sites": [["Ru", "1a", 0, 0, 0], ["Ru", "2g", 0, 0, 0.3294], ["Al", "1d", 0.5, 0.5, 0.5], ["Ge", "2h", 0.5, 0.5, 0.1722]], "relaxed_in": "r²SCAN", "starting_structure": "a calculated one from the Alexandria database"}, "values": {"plasma_frequency_eV": 6.26, "rms_fermi_velocity_1e5_m_per_s": 9.18, "resistivity_times_mean_free_path_1e-16_ohm_m2": 11.9, "lowest_plasma_frequency_eV": 5.56, "highest_plasma_frequency_eV": 6.58, "resistivity_times_mean_free_path_along_best_axis_1e-16_ohm_m2": 10.8, "resistivity_times_mean_free_path_along_worst_axis_1e-16_ohm_m2": 14.9}, "ground_state": {"method": "r²SCAN", "program": "dft", "energy_above_hull_meV_per_atom": 11, "magnetic_order": "none"}, "notes_on_the_results": {"notes": ["The plasma frequency is 6.58 eV in the ab plane and 5.56 along c, with a root mean square of 6.26. On their own k-mesh, these sums have 0.24 states per eV and atom at the Fermi level.", "The resistivity times λ is 10.8 × 10⁻¹⁶ Ω m² in the ab plane and 14.9 along c, with a harmonic mean of 11.9."]}, "run_times": {"this_property": ["r²SCAN single point with band energies, 7 runs (6 atoms, 486 k-points): from 12 s (bands at 105 k-points) to 20 s (bands at 320 k-points) on 4 vCPUs (AMD EPYC), summing to 1.9 min.", "r²SCAN single point with band energies, 9 runs (6 atoms, 486 k-points): from 11 s (bands at 576 k-points) to 26 s (bands at 2,252 k-points) on 16 vCPUs, summing to 3.0 min.", "BoltzTraP2, band interpolation and Boltzmann transport, 4 runs (6 atoms, 7 bands): from 13 s (105 irreducible k-points) to 22 s (1,496 irreducible k-points) on 4 vCPUs (Intel Xeon), summing to 68 s.", "BoltzTraP2, band interpolation and Boltzmann transport, 2 runs (6 atoms, 7 bands): 96 s (4,140 irreducible k-points) and 11 min (11,264 irreducible k-points) on 32 vCPUs (AMD EPYC).", "Together these used 7.7 vCPU-hours."]}}